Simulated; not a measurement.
{"formula": "CdPtF6", "space_group": "P-31c", "property": "effective masses", "method": {"name": "r²SCAN without spin–orbit coupling or phonons, as the bare bands' conductivity masses, averaged over each edge's carriers at 300 K", "program": "The DFT code and BoltzTraP2 26.3.1"}, "notes": ["A carrier's mass is the harmonic mean over directions.", "The distance to the next band is the least at one k-point, among the states within 0.1 eV of the edge.", "Spin–orbit coupling on its heavy atoms can change the masses markedly.", "Coordinates of k are in the reciprocal axes of the conventional cell.", "The remaining notes are on the crystal's structure and ground state.", "In our tests on compounds of Rh, Ir, Pd, Pt or Au with oxygen or a halogen, the gap in r²SCAN was typically 30 to 50% narrower than HSE06's, which may itself be too wide.", "With spin–orbit coupling a gap in r²SCAN is usually too narrow, so it needn't be nearer the real one than the gap without."], "caution": "Some of these results are doubtful; see the notes after them.", "structure": {"cell": {"a": 5.076, "c": 9.846}, "sites": [["Cd", "2c", "1/3", "2/3", 0.25], ["Pt", "2b", 0, 0, 0], ["F", "12i", 0.0124, 0.3153, 0.6163]], "relaxed_in": "r²SCAN", "starting_structure": "a calculated one from the Alexandria database"}, "values": {"electron_mass_mₑ": 1.9, "electron_masses_by_direction_mₑ": {"in the ab plane": 2.4, "along c": 1.3}, "electron_density_of_states_mass_mₑ": 4.3, "effective_density_of_conduction_states_at_300_K_per_cm3": 2.2e+20, "conduction_bottom_at": "M", "distance_to_the_next_conduction_band_eV": 0.11, "hole_mass_mₑ": 8.3, "hole_masses_by_direction_mₑ": {"in the ab plane": 21, "along c": 3.8}, "hole_density_of_states_mass_mₑ": 17, "effective_density_of_valence_states_at_300_K_per_cm3": 1.7e+21, "valence_top_at": "near k = (0.62, −0.29, 0.07)", "distance_to_the_next_valence_band_eV": 0.0}, "ground_state": {"method": "r²SCAN", "program": "dft", "energy_above_hull_meV_per_atom": 0, "magnetic_order": "none"}, "notes_on_the_results": {"notes": ["With spin–orbit coupling the valence top is at Γ, so the holes' masses may differ from these."], "on_the_method": {"known_error": "We have no test on bands as narrow as its holes', whose masses depend strongly on the functional, and whose real carriers often hop as small polarons."}}, "run_times": {"this_property": ["r²SCAN single point with band energies, 2 runs (16 atoms, 48 k-points): 7 s (bands at 1 k-point) and 16 s (bands at 40 k-points) on 4 vCPUs (Intel Xeon).", "r²SCAN single point with band energies, 4 runs (16 atoms, 48 k-points): from 10 s (bands at 70 k-points) to 28 s (bands at 203 k-points) on 16 vCPUs (Intel Xeon), summing to 87 s.", "BoltzTraP2, band interpolation and Boltzmann transport (16 atoms, 10 bands, 281 irreducible k-points): 10 s on 4 vCPUs (AMD EPYC).", "Together these used 25 vCPU-minutes."]}}